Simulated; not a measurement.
{"formula": "MgIrZnSi", "space_group": "P-3m1", "property": "optical response and colour of a metal", "method": {"name": "r²SCAN", "program": "dft", "known_error": "In our tests on 21 metals, its reflectance near 633 nm missed the measured one by 4 percentage points in the median, but by 19 to 28 in copper, TiN and AuAl₂, and in an earlier test by 38 in VN."}, "notes": ["The spectrum is that of independent particles, without local fields or spin–orbit coupling. The free electrons' damping isn't calculated, but taken as 0.1 eV. The transitions between bands are smeared by 0.1 eV, and their lifetimes, which would smooth peaks and dips, are left out.", "A reflectance is a flat surface's at normal incidence, and the colour is that of its mirror reflection in daylight. They and ε are means over polarisations. The film is free-standing and has that mean ε, and the sunlight is AM1.5G. The sphere is far smaller than the wavelength, and a value for a range is a mean over photon energy. The dip is the lowest clear local minimum from 390 to 750 nm, and its place is only rough.", "The lowest plasmon is taken as the first energy at which ε₁ rises through zero with an ε₂ under 2, or under 5 if that zero is sharp. The strongest peak of energy loss can lie far higher. Over 8 eV ε₁ often grazes zero, so the plasmon can be many eV wide, and another zero could have counted. Its energy hasn't been tested against measurement."], "values": {"unscreened_plasma_energy_of_free_electrons_eV": 5.35, "least_unscreened_plasma_energy_over_polarisations_eV": 0.89, "polarisation_of_plasmon_and_onset": "across c", "lowest_plasmon_eV": 17.83, "interband_onset_eV": null, "reflectance_percent": {"450 nm": 42, "550 nm": 43, "633 nm": 43, "650 nm": 44}, "permittivity_at_633_nm": {"ε1": 3.5, "ε2": 10}, "dip_in_reflectance": {"wavelength_nm": 460, "reflectance_percent": 42}, "interband_ε2": {"0.5 eV": 13, "0.75 eV": 14, "1 eV": 6.4, "1.25 eV": 6.5, "1.5 eV": 14, "2 eV": 9.7, "3 eV": 12, "5 eV": 11}, "colour_CIELAB": {"L*": 71, "a*": 0, "b*": 0, "C*": 0}, "sunlight_absorbed_by_an_opaque_piece_percent": 50, "daylight_through_a_10_nm_film_percent": 38, "width_of_hyperbolic_range_eV": 0.35, "absorption_of_a_small_sphere_in_water_um2_per_um3": {"400 to 700 nm": 13, "700 to 1350 nm": 5.8}, "mean_interband_ε2_from_800_to_2500_nm": 11}, "structure": {"cell": {"a": 4.108, "c": 8.527}, "sites": [["Mg", "2d", "1/3", "2/3", 0.089], ["Ir", "2d", "1/3", "2/3", 0.7426], ["Zn", "2d", "1/3", "2/3", 0.4305], ["Si", "2c", 0, 0, 0.2586]], "relaxed_in": "r²SCAN", "starting_structure": "a calculated one from the Open Quantum Materials Database"}, "ground_state": {"method": "r²SCAN", "program": "dft", "energy_above_hull_meV_per_atom": 22, "magnetic_order": "none"}, "notes_on_the_results": {"notes": ["The free electrons' plasma energy is 5.35 eV (6.5 across c and 0.9 along c). The plasmon is given for light polarised across c, where the crystal conducts best. That polarisation's ε₁ first rises through zero at 2.05 eV, but with an ε₂ of 13 that is too damped to count as a plasmon. The lowest zero that is sharp, or has little loss, is the plasmon at 17.83 eV.", "Up to 8 eV, the mean ε₂ of the transitions between bands has local peaks of 17 at 0.6 eV, 14 at 1.6 eV, 12 at 3.0 eV and 11 at 5.1 eV. For light polarised across c, the ε₂ of the transitions between bands is already over 1 at 0.3 eV, the lowest energy that is looked at, so no onset is given. A clear window, in which it stays under 1 just above the plasmon, is looked for only where the plasmon lies under 5 eV.", "At 633 nm, by axis, ε is −1.1 + 13i across c and 13 + 3.3i along c. Depending on the polarisation, it reflects 49% across c and 32% along c, a contrast of 16 points by the unrounded values.", "Between 0.5 and 5 eV, a small sphere of it in water absorbs with its most prominent peak at 1.26 eV, where its cross-section for each volume is 8.4 μm² per μm³ and ε is −5.1 + 11i for the polarisation that absorbs most. By 5 eV that cross-section has risen further, to 35. The sphere's plasmon needs ε₁ near −3.5 and a small ε₂.", "From 0.84 eV to 1.19 eV the crystal is hyperbolic: ε₁ is negative for one polarisation and positive for another, and in both larger in size than ε₂. The loss matters least at 1.03 eV, where ε is −26 + 11i across c and 7.7 + 3.2i along c. Its lower end is set by the positive ε₁, and just beyond it ε is 5.9 + 6.1i along c. Its upper end is set by the negative ε₁, and just beyond it ε is −9.4 + 9.6i across c."]}, "run_times": {"this_property": ["r²SCAN single point with independent-particle optics (8 atoms, 540 k-points, 93 bands, k·p interpolation between the k-points): 62 s on 4 vCPUs (Intel Xeon)."]}}